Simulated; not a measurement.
{"formula": "TiMnCoSi", "space_group": "F-43m", "property": "Pockels effect", "method": {"name": "r²SCAN perturbation theory for χ⁽²⁾, the Raman tensors, the Born charges and the vibrations at Γ, in a clamped cell at 0 K and at low optical frequency", "program": "The DFT code, with our own scripts for combining those by Veithen, Gonze and Ghosez's formula", "known_error": "The error of these figures isn't known, since our tests against measurement counted no such run."}, "notes": ["A direction in square brackets is a lattice vector's.", "The remaining notes are on the crystal's structure and ground state.", "r²SCAN puts the magnetic metals Cr, Fe and Co too low in energy beside many of their compounds, so one that has been made can seem unstable, most of all where that element is among its competing phases.", "In an intermetallic compound, boride, carbide or silicide of a transition metal, the gap in r²SCAN can be too wide as well as too narrow."], "caution": "Some of these results are doubtful; see the notes after them.", "structure": {"cell": {"a": 5.677}, "sites": [["Ti", "4a", 0, 0, 0], ["Mn", "4c", 0.25, 0.25, 0.25], ["Co", "4d", 0.75, 0.75, 0.75], ["Si", "4b", 0.5, 0.5, 0.5]], "relaxed_in": "r²SCAN", "starting_structure": "a calculated one from the Open Quantum Materials Database"}, "values": {"largest_r_pm_per_V": null, "largest_n3r_pm_per_V": null, "largest_n3r_over_the_permittivity_along_the_field_pm_per_V": null}, "ground_state": {"method": "r²SCAN", "program": "dft", "energy_above_hull_meV_per_atom": 65, "magnetic_order": "none"}, "notes_on_the_results": {"notes": ["This run failed a check, so its figures are only in these notes, as calculated, and aren't given as values. In r²SCAN the least direct gap is only 0.69 eV, under our limit of 0.7 eV, below which a response of third order depends strongly on the gap, and may not be converged.", "The electrons' response keeps r²SCAN's own gap, which is about 0.6 eV on its k-mesh, though a mesh can miss the band edges. The cell is clamped, as above its acoustic resonances, so the part that a piezoelectric strain adds is left out.", "r in pm/V, with its electrons' and its ions' parts in brackets, and x, y and z along a, b and c: r₄₁ = −0.15 (+0.10, −0.26), and symmetry gives the rest.", "The largest coefficient for any polarisation of the light and direction of the field is 0.18 pm/V, for light polarised along [111] and a field along [111]. The clamped permittivity along that field is 53.0.", "Of that coefficient, taken as positive, the electrons give −0.12 pm/V and the ions +0.29. The ions' largest parts come from the vibrations at 319 cm⁻¹ (+0.29 pm/V, with its kinetic energy 56% on Mn, 29% on Ti and 12% on Co), 296 cm⁻¹ (+0.09 pm/V, with 57% on Co and 38% on Ti) and 345 cm⁻¹ (−0.09 pm/V, with 77% on Si and 15% on Mn).", "The electrons' refractive index n at low frequency is 5.335. A field E changes the refractive index n by −n³rE/2.", "The product n³r reaches 26.8 pm/V, for about the same light and field as r.", "The ratio of n³r to the clamped permittivity along the field reaches 0.51 pm/V, for about the same light and field as r."]}, "run_times": {"this_property": ["r²SCAN DFPT Raman tensors and χ⁽²⁾ with their ground state (4 atoms, 6×6×6 k-mesh, 11×11×11 k-mesh for the density and further k-points of its own for the field's response): 34 s on 16 vCPUs (Intel Xeon).", "r²SCAN DFPT Γ-point phonons, permittivity and Born charges with their ground state (4 atoms, 9×9×9 k-mesh, further k-points of its own for the field's response): 19 s on 4 vCPUs (Intel Xeon).", "Together these used 10 vCPU-minutes."]}}